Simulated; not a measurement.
{"formula": "ZnGa2Te4", "space_group": "I-4", "property": "Seebeck coefficient against doping and temperature", "of": {"carriers": "electrons"}, "method": {"name": "Boltzmann equation at a constant relaxation time, on r²SCAN's bands with spin–orbit coupling and without rVV10", "program": "The DFT code and BoltzTraP2 26.3.1"}, "notes": ["BoltzTraP2 interpolated the bands from 256 k-points that symmetry leaves distinct, and misses further points near the edges by about 1 meV.", "Each mass is that of one parabolic band with as many electrons and the same conductivity or Seebeck coefficient.", "The values without an axis are for grains of all orientations side by side.", "While one sign of carrier conducts, the coefficient depends on how the relaxation time changes with energy, and not on its length. The second set of values has scattering in proportion to the density of states, which in doped crystals missed measurements by more, nearly always falling short, and sometimes had the wrong sign.", "Doping only moves the Fermi level in the static crystal's bands, which is crude at 10²¹ per cm³. Phonon drag and polarons are left out, and whether the crystal can be so doped or so heated isn't calculated.", "The remaining notes are on the crystal's structure and ground state.", "The gap in r²SCAN+rVV10 is typically 20 to 30% too narrow, by our tests.", "With spin–orbit coupling a gap in r²SCAN+rVV10 is usually too narrow, so it needn't be nearer the real one than the gap without."], "caution": "Some of these results are doubtful; see the notes after them.", "structure": {"cell": {"a": 5.971, "c": 11.811}, "sites": [["Zn", "2a", 0, 0, 0], ["Ga", "2b", 0, 0, 0.5], ["Ga", "2c", 0, 0.5, 0.25], ["Te", "8g", 0.2327, 0.2645, 0.6335]], "relaxed_in": "r²SCAN+rVV10", "starting_structure": "a calculated one from the Materials Project"}, "values": {"net_doping_per_cm3": [1e+18, 1e+19, 1e+20, 1e+21], "seebeck_coefficient_microvolt_per_K": {"300 K": [-424, -243, -115, -43], "600 K": [-567, -372, -199, -81], "900 K": [-640, -448, -260, -113]}, "seebeck_coefficient_with_scattering_by_density_of_states_microvolt_per_K": {"300 K": [-329, -149, -55, -7], "600 K": [-451, -260, -108, -18], "900 K": [-525, -333, -157, -35]}, "seebeck_coefficient_by_axis_microvolt_per_K": {"a": {"300 K": [-429, -248, -120, -46], "600 K": [-575, -381, -206, -86], "900 K": [-650, -456, -269, -119]}, "c": {"300 K": [-416, -234, -107, -35], "600 K": [-551, -357, -184, -69], "900 K": [-621, -428, -242, -97]}}, "conductivity_over_relaxation_time_1e18_per_ohm_m_s": {"300 K": [0.063, 0.63, 6.4, 55], "600 K": [0.062, 0.62, 6.2, 53], "900 K": [0.059, 0.59, 5.8, 49]}, "conductivity_over_relaxation_time_by_axis_1e18_per_ohm_m_s": {"a": {"300 K": [0.059, 0.59, 6.3, 61], "600 K": [0.061, 0.62, 6.3, 58], "900 K": [0.061, 0.6, 6.0, 54]}, "c": {"300 K": [0.071, 0.7, 6.5, 44], "600 K": [0.064, 0.63, 6.0, 42], "900 K": [0.056, 0.55, 5.2, 38]}}, "undoped_seebeck_coefficient_microvolt_per_K": {"600 K": -140, "900 K": -121}, "undoped_seebeck_coefficient_with_scattering_by_density_of_states_microvolt_per_K": {"600 K": -174, "900 K": -94}, "undoped_seebeck_coefficient_by_axis_microvolt_per_K": {"a": {"600 K": -131, "900 K": -138}, "c": {"600 K": -158, "900 K": -84}}, "undoped_conductivity_over_relaxation_time_1e18_per_ohm_m_s": {"600 K": 6.1e-05, "900 K": 0.0055}, "undoped_conductivity_over_relaxation_time_by_axis_1e18_per_ohm_m_s": {"a": {"600 K": 6e-05, "900 K": 0.0056}, "c": {"600 K": 6.1e-05, "900 K": 0.0053}}, "undoped_carriers_of_each_sign_per_cm3": {"600 K": 550000000000000.0, "900 K": 5.3e+16}, "fermi_level_above_the_conduction_band_bottom_eV": {"300 K": [-0.05, 0.02, 0.12, 0.36], "600 K": [-0.18, -0.06, 0.09, 0.34], "900 K": [-0.34, -0.16, 0.04, 0.31]}, "conductivity_mass_in_electron_masses": {"300 K": [0.45, 0.45, 0.44, 0.51], "600 K": [0.45, 0.45, 0.46, 0.54], "900 K": [0.48, 0.48, 0.49, 0.58]}, "seebeck_mass_in_electron_masses": {"300 K": [0.58, 0.64, 0.92, 1.4], "600 K": [0.88, 0.9, 1.0, 1.4], "900 K": [1.1, 1.1, 1.1, 1.4]}, "highest_power_factor_over_relaxation_time_1e10_W_per_m_K2_s": {"300 K": 10, "600 K": 35, "900 K": 63}, "doping_at_that_power_factor_per_cm3": {"300 K": 1e+21, "600 K": 8e+20, "900 K": 8e+20}, "seebeck_coefficient_at_that_power_factor_microvolt_per_K": {"300 K": -44, "600 K": -90, "900 K": -125}, "with_a_coefficient_of_at_least_100_microvolt_per_K": {"highest_power_factor_over_relaxation_time_1e10_W_per_m_K2_s": {"300 K": 8.8, "600 K": 35}, "doping_at_that_power_factor_per_cm3": {"300 K": 1e+20, "600 K": 6e+20}, "seebeck_coefficient_at_that_power_factor_microvolt_per_K": {"300 K": -101, "600 K": -101}}, "gap_of_these_bands_eV": 1.14}, "ground_state": {"method": "r²SCAN+rVV10", "program": "dft", "energy_above_hull_meV_per_atom": 0, "magnetic_order": "none"}, "notes_on_the_results": {"notes": ["The bands have a gap of 1.14 eV, against a gap of 1.41 eV without spin–orbit coupling.", "Within 0.3 eV of their bottom, the conduction bands have minima at the zone-boundary point k = (0, 0, 1) (one valley), at the zone-boundary point k = (0, 0, 1) (one valley, 0.08 eV higher), at the zone-boundary point k = (0.5, 0.5, 0) (2 valleys, 0.08 eV higher) and at Γ (one valley, 0.19 eV higher). Here k is in the reciprocal axes of the conventional cell. Valleys with a barrier of under 15 meV between them count as one.", "The undoped values hang on the gap, and the coefficient above all on the assumption that electrons and holes have the same relaxation time. At 600 and 900 K they hold only for a perfect crystal, since a real one's defects can outnumber so few carriers. At 600 K the coefficient can be tens of μV/K off, since the sums count no state over 18 kT from the Fermi level. At 300 K the gap is too wide for the sums to give them.", "The highest power factor is sought among the dopings of 10¹⁷ to 10²¹ per cm³ that give the coefficient the carriers' own sign, and leave the Fermi level within 0.5 eV of the gap. At 300 and 600 K its coefficient is under 100 μV/K in size, so the carriers' own conduction of heat would leave a poor thermoelectric."], "on_the_method": {"known_error": "In our only tests with gaps over 1 eV in r²SCAN, on three oxides and TiCoSb, whose gaps reach 2.2 eV, it fell short of all 14 measured coefficients, typically by a third."}}, "run_times": {"this_property": ["r²SCAN single point, 2 runs (7 atoms): 6 s (4×4×4 k-mesh) and 13 s (200 k-points) on 4 vCPUs.", "r²SCAN single point with band energies, 2 runs (7 atoms, 4×4×4 k-mesh): 8 s (bands at 27 k-points) and 18 s (bands at 62 k-points) on 4 vCPUs.", "r²SCAN+SOC single point with band energies, 4 runs (7 atoms, 4×4×4 k-mesh): from 13 s (bands at 16 k-points) to 42 s (bands at 125 k-points) on 16 vCPUs (AMD EPYC), summing to 1.9 min.", "BoltzTraP2, band interpolation and Boltzmann transport (7 atoms, 14 bands, 256 irreducible k-points): 13 s on 4 vCPUs (AMD EPYC).", "BoltzTraP2, band interpolation and search for valleys (7 atoms, 14 bands, 256 irreducible k-points): 11 s on 4 vCPUs (AMD EPYC).", "Together these used 34 vCPU-minutes."]}}